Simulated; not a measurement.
{"material": "amorphous SiO₂/largely crystalline HfO₂ with an oxide layer of 75% V and 25% La", "family": "dipole layers between amorphous silica and largely crystalline hafnia", "design": {"dopant": "La", "codopant": "V", "share": 75}, "added_cations_1e14_per_cm2": {"La": 1.81, "V": 5.44}, "method": "Learned potentials made this structure. NEP89 quenched the two films, and PET-MAD relaxed them, and then, with every mass set to 25 u, melted the middle of the stack at 5000 K, held it at 3200 K for 4.5 ps, cooled it to 1400 K in 9 ps and then to 100 K, and relaxed it. r²SCAN at 500 eV (PAW, Γ point, dipole correction) then relaxed it for up to 12 steps, towards 0.12 eV/Å. Atoms tagged 0 stayed where the potentials put them, and those tagged 2 moved as one body. The undoped stacks' and crystalline oxides' values were calculated beforehand in the DFT code, with the same PAW files. A threshold shift is the vacuum step of a blank, which is the same stack with a layer of HfO₂, less this stack's.", "check_against_measurements": "This method missed its check: for six elements, differences between mean shifts were 0.32 V off, where 0.25 was allowed and predicting no change gives 0.44. That supports a large change's direction, and not its size. The other quantities are unchecked. No measured shift was compared for V.", "limits": "There is no silicon channel, gate metal or fixed charge, and the layer was put at the interface by hand. The potentials have no explicit long-range electrostatics. PET-MAD's energies favour large dipoles more than r²SCAN's do, so it probably exaggerates differences between layers. The slab's free faces can set its gap. The melt's height is fixed by an assumed volume for each oxide, which the added thickness mostly repeats.", "note": "This is one small glass. Its step scatters from glass to glass by 0.6 to 1.2 V, depending on the layer, so only the mean of many is a prediction. A state's shares are as the DFT code divides it among the atoms, and another division would give other shares.", "zero_of_the_shifts": "The blank only adds HfO₂ to HfO₂, which should shift nothing, yet its vacuum step lies 0.26 ± 0.05 V from that of the stack with no layer, for an unknown cause. So the zero of these shifts is unsure by about that much, and those from the blank were mostly more negative than the measured ones.", "threshold_shift_of_all_cells_V": {"mean": -0.343, "standard_error": 0.073, "cells": 127, "mean_from_the_stack_with_no_layer": -0.077}, "r2SCAN": {"vacuum_step_hafnia_less_silica_eV": -0.64, "slab_gap_eV": 2.516, "highest_filled_state_shares": {"O": 0.95, "Si": 0.0, "Hf": 0.05, "La": 0.0, "V": 0.0}, "lowest_empty_state_shares": {"O": 0.28, "Si": 0.01, "Hf": 0.0, "La": 0.01, "V": 0.7}, "threshold_shift_V": -1.221, "largest_force_left_eV_per_angstrom": 0.118, "dopants": {"La": {"effective_coordination_number": 4.86, "oxygen_bond_angstrom": 2.406, "share_of_its_oxygens_on_Si": 0.5, "share_of_its_oxygens_on_Hf": 0.2}, "V": {"effective_coordination_number": 3.8, "oxygen_bond_angstrom": 1.701, "share_of_its_oxygens_on_Si": 0.23, "share_of_its_oxygens_on_Hf": 0.45}}, "Si_O_Si_bridges": 44, "oxygens_on_one_Si": 8, "O_O_bonds": 0}, "structure_from_the_learned_potentials": {"cell_angstrom": [10.5, 10.5, 30.0], "elements": "O O O O Si O Si O O O O O Si O O Si Si Si O Si Si O O O Si O Si O O Si O O O Si O O O O O Si Si O O Si O O O O O Si Si O O O O O O Si Si O Si O O O Si Si O O Si O O Si O Hf Hf O O O O O O O O O O O O Hf O O Hf Hf O O O Hf Hf O O Hf O Hf Hf O Hf Hf Hf Hf O O Hf O Hf O O O O O O O O O O Hf O O O O Hf Hf Hf Hf O O O O Hf O Hf O O Hf O O O O O O O O La O O V O V O O O O V La O O V V O V O O", "tags": "01001111001000010100011011110001001000001110110010001011111100011010110121211222221112211222122211121112112111222212111121112122211212222221211111111111111111111111111111", "positions_angstrom": [[7.958, 3.794, 7.685], [6.316, 8.686, 10.075], [5.118, 6.359, 5.385], [9.864, 5.05, 6.134], [2.919, 9.68, 9.649], [0.793, 2.78, 9.795], [2.674, 4.089, 11.179], [8.536, 2.461, 12.239], [9.252, 0.925, 7.837], [0.346, 1.408, 5.704], [4.179, 4.545, 11.69], [6.62, 9.999, 7.699], [1.799, 3.466, 8.648], [5.679, 4.941, 7.474], [5.818, 0.955, 5.526], [0.656, 6.658, 11.738], [1.825, 1.175, 6.381], [6.825, 7.332, 10.789], [1.164, 7.209, 6.592], [4.845, 2.131, 6.077], [5.746, 4.946, 5.841], [6.129, 3.749, 9.757], [8.602, 10.465, 12.975], [1.703, 10.051, 6.387], [1.012, 1.258, 10.379], [3.96, 7.867, 13.278], [8.57, 6.866, 13.248], [5.877, 1.943, 12.773], [5.318, 7.782, 7.715], [0.31, 5.913, 7.166], [3.46, 8.271, 6.04], [2.246, 2.914, 12.14], [8.858, 8.914, 8.866], [5.643, 9.071, 8.648], [2.986, 8.753, 10.964], [2.117, 8.838, 8.465], [7.311, 4.863, 5.376], [4.976, 3.59, 5.325], [1.847, 2.175, 7.669], [2.095, 8.552, 6.867], [9.39, 7.478, 9.412], [0.2, 1.15, 11.813], [8.453, 0.574, 10.398], [9.296, 1.217, 6.207], [9.801, 6.131, 12.472], [3.031, 3.898, 9.585], [4.357, 10.012, 8.966], [9.771, 6.56, 8.191], [8.116, 6.735, 10.036], [6.4, 3.652, 8.158], [5.002, 7.804, 6.115], [8.697, 2.614, 5.631], [0.147, 7.498, 10.446], [8.28, 0.032, 5.658], [3.99, 7.6, 18.613], [9.29, 10.168, 15.554], [5.63, 6.276, 10.571], [9.253, 10.466, 9.113], [9.068, 0.988, 11.847], [1.501, 7.585, 12.76], [6.719, 10.214, 6.062], [3.318, 1.574, 5.803], [5.481, 2.404, 7.587], [0.295, 0.053, 9.546], [8.465, 9.573, 14.311], [8.514, 4.124, 6.189], [2.512, 0.682, 10.205], [6.064, 8.851, 5.437], [5.635, 4.72, 10.953], [7.332, 7.416, 12.328], [1.253, 4.799, 7.898], [2.774, 8.718, 12.605], [6.306, 2.556, 22.851], [8.878, 9.503, 20.594], [7.771, 2.553, 24.244], [4.652, 0.1, 18.546], [7.056, 5.599, 19.978], [1.053, 6.056, 22.855], [1.054, 9.56, 22.851], [1.056, 2.559, 22.861], [9.029, 9.569, 22.654], [3.817, 7.81, 24.61], [10.101, 9.458, 18.985], [3.114, 2.503, 18.034], [3.911, 1.208, 15.815], [6.623, 4.301, 24.673], [3.78, 9.57, 22.655], [0.978, 0.573, 19.252], [10.181, 1.154, 17.66], [3.816, 4.308, 24.621], [5.193, 7.804, 23.145], [7.776, 6.053, 24.243], [4.431, 5.008, 18.5], [1.378, 7.809, 24.663], [9.032, 2.557, 22.662], [5.187, 0.806, 23.143], [6.356, 4.3, 18.802], [10.249, 0.703, 21.02], [7.676, 1.637, 16.791], [10.437, 0.809, 23.146], [2.006, 6.398, 19.999], [3.08, 4.296, 16.982], [3.921, 9.68, 20.441], [6.629, 7.804, 24.669], [3.936, 5.98, 20.358], [6.739, 1.028, 18.469], [7.776, 9.558, 24.24], [3.955, 2.545, 20.454], [4.306, 8.959, 16.24], [10.228, 2.166, 15.154], [2.526, 6.056, 24.24], [6.303, 9.555, 22.855], [2.524, 2.557, 24.249], [9.063, 4.308, 24.617], [7.906, 2.992, 19.125], [1.372, 0.806, 24.673], [5.447, 2.482, 18.985], [2.619, 1.053, 20.331], [2.607, 4.072, 20.464], [9.858, 4.38, 21.005], [9.063, 0.805, 24.619], [10.239, 7.859, 21.057], [5.071, 4.303, 21.009], [8.712, 6.34, 20.613], [6.62, 0.806, 24.669], [1.671, 7.946, 17.305], [3.814, 0.809, 24.617], [1.375, 4.31, 24.675], [10.441, 7.809, 23.142], [0.911, 4.592, 19.556], [0.802, 7.807, 19.162], [10.44, 4.306, 23.149], [7.835, 0.656, 20.077], [9.03, 6.059, 22.658], [9.068, 7.81, 24.611], [3.783, 6.054, 22.657], [2.525, 9.561, 24.239], [3.781, 2.561, 22.663], [5.188, 4.302, 23.149], [10.01, 6.184, 19.065], [6.304, 6.052, 22.858], [9.161, 2.446, 20.519], [4.678, 7.827, 21.011], [5.042, 0.784, 21.076], [1.361, 4.702, 17.648], [9.156, 8.153, 14.002], [6.687, 4.507, 12.172], [2.743, 3.828, 15.097], [1.692, 5.408, 11.428], [8.08, 5.858, 14.404], [1.973, 1.698, 14.082], [0.379, 2.606, 19.495], [2.049, 0.127, 17.477], [3.519, 0.922, 17.386], [7.083, 4.715, 16.975], [6.933, 4.897, 15.307], [2.379, 10.119, 13.247], [6.812, 9.652, 17.514], [7.308, 3.282, 14.688], [5.382, 5.072, 14.823], [7.047, 2.984, 12.978], [3.35, 5.807, 13.838], [7.67, 8.033, 20.498], [2.045, 9.238, 19.901], [3.347, 7.74, 17.096], [6.122, 8.846, 16.183], [6.48, 7.288, 16.271], [9.326, 1.289, 16.268], [6.891, 9.477, 14.703], [3.421, 6.257, 16.217]]}, "structure_after_r2SCAN": {"cell_angstrom": [10.5, 10.5, 30.0], "elements": "O O O O Si O Si O O O O O Si O O Si Si Si O Si Si O O O Si O Si O O Si O O O Si O O O O O Si Si O O Si O O O O O Si Si O O O O O O Si Si O Si O O O Si Si O O Si O O Si O Hf Hf O O O O O O O O O O O O Hf O O Hf Hf O O O Hf Hf O O Hf O Hf Hf O Hf Hf Hf Hf O O Hf O Hf O O O O O O O O O O Hf O O O O Hf Hf Hf Hf O O O O Hf O Hf O O Hf O O O O O O O O La O O V O V O O O O V La O O V V O V O O", "tags": "01001111001000010100011011110001001000001110110010001011111100011010110121211222221112211222122211121112112111222212111121112122211212222221211111111111111111111111111111", "positions_angstrom": [[7.958, 3.794, 7.685], [6.326, 8.693, 10.074], [5.118, 6.359, 5.385], [9.864, 5.05, 6.134], [2.918, 9.69, 9.648], [0.785, 2.782, 9.785], [2.687, 4.124, 11.192], [8.54, 2.476, 12.237], [9.252, 0.925, 7.837], [0.346, 1.408, 5.704], [4.196, 4.574, 11.689], [6.62, 9.999, 7.699], [1.799, 3.466, 8.648], [5.679, 4.941, 7.474], [5.818, 0.955, 5.526], [0.669, 6.69, 11.738], [1.825, 1.175, 6.381], [6.844, 7.35, 10.811], [1.164, 7.209, 6.592], [4.845, 2.131, 6.077], [5.746, 4.946, 5.841], [6.127, 3.762, 9.756], [8.62, 10.491, 12.987], [1.703, 10.051, 6.387], [1.015, 1.261, 10.372], [3.957, 7.914, 13.296], [8.608, 6.91, 13.277], [5.864, 1.986, 12.76], [5.318, 7.782, 7.715], [0.31, 5.913, 7.166], [3.46, 8.271, 6.04], [2.265, 2.95, 12.156], [8.858, 8.914, 8.866], [5.643, 9.071, 8.648], [2.99, 8.781, 10.97], [2.117, 8.838, 8.465], [7.311, 4.863, 5.376], [4.976, 3.59, 5.325], [1.847, 2.175, 7.669], [2.095, 8.552, 6.867], [9.396, 7.481, 9.414], [0.211, 1.153, 11.799], [8.471, 0.575, 10.403], [9.296, 1.217, 6.207], [9.82, 6.167, 12.477], [3.022, 3.905, 9.594], [4.357, 10.012, 8.966], [9.771, 6.56, 8.191], [8.127, 6.743, 10.05], [6.4, 3.652, 8.158], [5.002, 7.804, 6.115], [8.697, 2.614, 5.631], [0.157, 7.522, 10.438], [8.28, 0.032, 5.658], [4.091, 7.604, 18.625], [9.471, 10.271, 15.53], [5.652, 6.294, 10.579], [9.261, 10.466, 9.116], [9.082, 1.006, 11.853], [1.506, 7.633, 12.749], [6.719, 10.214, 6.062], [3.318, 1.574, 5.803], [5.481, 2.404, 7.587], [0.307, 0.052, 9.532], [8.575, 9.634, 14.356], [8.514, 4.124, 6.189], [2.518, 0.703, 10.18], [6.064, 8.851, 5.437], [5.652, 4.737, 10.958], [7.357, 7.436, 12.352], [1.253, 4.799, 7.898], [2.779, 8.764, 12.612], [6.352, 2.765, 22.906], [8.953, 9.693, 20.645], [7.817, 2.763, 24.298], [4.746, 0.224, 18.624], [7.167, 5.736, 20.034], [1.099, 6.266, 22.909], [1.1, 9.77, 22.906], [1.102, 2.769, 22.916], [9.075, 9.779, 22.708], [3.863, 8.019, 24.665], [10.184, 9.683, 19.026], [3.129, 2.613, 18.134], [4.025, 1.345, 15.9], [6.669, 4.511, 24.728], [3.826, 9.78, 22.709], [1.061, 0.779, 19.289], [10.445, 1.35, 17.573], [3.862, 4.517, 24.675], [5.239, 8.014, 23.199], [7.822, 6.262, 24.297], [4.461, 5.094, 18.558], [1.424, 8.018, 24.718], [9.078, 2.766, 22.716], [5.233, 1.016, 23.198], [6.395, 4.45, 18.884], [10.314, 0.911, 21.064], [7.862, 1.741, 16.832], [10.483, 1.019, 23.2], [2.045, 6.588, 20.046], [3.146, 4.393, 17.046], [3.972, 9.898, 20.542], [6.675, 8.014, 24.724], [3.966, 6.163, 20.407], [6.848, 1.205, 18.516], [7.822, 9.767, 24.295], [4.002, 2.744, 20.49], [4.46, 9.044, 16.313], [10.286, 2.294, 15.063], [2.572, 6.266, 24.295], [6.349, 9.765, 22.909], [2.57, 2.767, 24.303], [9.109, 4.518, 24.672], [7.959, 3.137, 19.152], [1.418, 1.016, 24.727], [5.501, 2.621, 19.007], [2.67, 1.232, 20.427], [2.649, 4.273, 20.533], [9.929, 4.578, 21.054], [9.109, 1.015, 24.673], [10.316, 8.069, 21.099], [5.138, 4.482, 21.037], [8.791, 6.532, 20.655], [6.666, 1.016, 24.724], [1.782, 8.085, 17.347], [3.86, 1.019, 24.671], [1.421, 4.52, 24.73], [10.487, 8.018, 23.196], [0.964, 4.788, 19.59], [0.873, 8.011, 19.19], [10.486, 4.515, 23.204], [7.894, 0.841, 20.144], [9.076, 6.268, 22.712], [9.114, 8.02, 24.665], [3.829, 6.263, 22.712], [2.57, 9.77, 24.293], [3.826, 2.771, 22.717], [5.234, 4.512, 23.203], [10.086, 6.382, 19.104], [6.35, 6.262, 22.913], [9.215, 2.646, 20.573], [4.707, 8.029, 21.054], [5.096, 1.009, 21.137], [1.438, 4.845, 17.682], [9.222, 8.202, 14.005], [6.718, 4.519, 12.162], [2.833, 3.89, 15.147], [1.7, 5.441, 11.42], [8.15, 5.907, 14.455], [2.081, 1.761, 14.143], [0.404, 2.795, 19.524], [2.185, 0.208, 17.539], [3.622, 1.044, 17.471], [7.036, 4.762, 16.99], [6.97, 4.941, 15.318], [2.395, 10.17, 13.248], [6.946, 9.81, 17.637], [7.276, 3.318, 14.698], [5.452, 5.242, 14.797], [7.055, 3.001, 12.981], [3.344, 5.863, 13.871], [7.755, 8.219, 20.516], [2.129, 9.422, 19.931], [3.452, 7.83, 17.124], [6.274, 8.942, 16.332], [6.657, 7.398, 16.48], [9.48, 1.409, 16.24], [7.028, 9.539, 14.831], [3.481, 6.338, 16.243]]}, "run_times": ["melt and quench of 2 cells with the learned potential PET-MAD, 64 runs (170 atoms): 3,049 to 9,246 s each on 4 vCPUs (AMD EPYC).", "r²SCAN relaxation, 128 runs (170 atoms): 120 to 1,245 s each on 16 vCPUs (AMD EPYC, Intel Xeon).", "HSE06 single point, 4 runs (170 atoms): 857 to 1,393 s each on 16 vCPUs (AMD EPYC, Intel Xeon)."]}